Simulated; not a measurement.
{"formula": "Ca2Ir2ZnGa3", "space_group": "Cm", "property": "optical response and colour of a metal", "method": {"name": "r²SCAN", "program": "dft", "known_error": "In our tests on 21 metals, its reflectance near 633 nm missed the measured one by 4 percentage points in the median, but by 19 to 28 in copper, TiN and AuAl₂, and in an earlier test by 38 in VN."}, "notes": ["The spectrum is that of independent particles, without local fields or spin–orbit coupling. The free electrons' damping isn't calculated, but taken as 0.1 eV. The transitions between bands are smeared by 0.1 eV, and their lifetimes, which would smooth peaks and dips, are left out.", "A reflectance is a flat surface's at normal incidence, and the colour is that of its mirror reflection in daylight. They and ε are means over polarisations. The film is free-standing and has that mean ε, and the sunlight is AM1.5G. The sphere is far smaller than the wavelength, and a value for a range is a mean over photon energy.", "The lowest plasmon is taken as the first energy at which ε₁ rises through zero with an ε₂ under 2, or under 5 if that zero is sharp. The strongest peak of energy loss can lie far higher. Over 8 eV ε₁ often grazes zero, so the plasmon can be many eV wide, and another zero could have counted. Its energy hasn't been tested against measurement."], "structure": {"cell": {"a": 10.48, "b": 4.149, "c": 7.089, "beta": 90.62}, "sites": [["Ca", "2a", 0, 0, 0], ["Ca", "2a", 0.127, 0, 0.5044], ["Ir", "2a", 0.2766, 0, 0.9985], ["Ir", "2a", 0.8479, 0, 0.5159], ["Zn", "2a", 0.402, 0, 0.3113], ["Ga", "2a", 0.411, 0, 0.6971], ["Ga", "2a", 0.7144, 0, 0.8121], ["Ga", "2a", 0.7329, 0, 0.201]], "relaxed_in": "r²SCAN", "starting_structure": "a calculated one from the Open Quantum Materials Database"}, "values": {"unscreened_plasma_energy_of_free_electrons_eV": 4.37, "least_unscreened_plasma_energy_over_polarisations_eV": 2.05, "polarisation_of_plasmon_and_onset": "in the direction in which the crystal conducts best", "lowest_plasmon_eV": 14.11, "interband_onset_eV": null, "reflectance_percent": {"450 nm": 49, "550 nm": 56, "633 nm": 62, "650 nm": 62}, "permittivity_at_633_nm": {"ε1": -9.9, "ε2": 14}, "interband_ε2": {"0.5 eV": 58, "0.75 eV": 36, "1 eV": 30, "1.25 eV": 23, "1.5 eV": 24, "2 eV": 12, "3 eV": 9.2, "5 eV": 4.6}, "plasmonic_quality_−ε1/ε2_at_633_nm": 0.73, "colour_CIELAB": {"L*": 80, "a*": 2, "b*": 7, "C*": 7}, "sunlight_absorbed_by_an_opaque_piece_percent": 39, "daylight_through_a_10_nm_film_percent": 36, "width_of_hyperbolic_range_eV": 0.0, "absorption_of_a_small_sphere_in_water_um2_per_um3": {"400 to 700 nm": 21, "700 to 1350 nm": 5.6}, "mean_interband_ε2_from_800_to_2500_nm": 31}, "ground_state": {"method": "r²SCAN", "program": "dft", "energy_above_hull_meV_per_atom": 39, "magnetic_order": "none"}, "notes_on_the_results": {"notes": ["The free electrons' plasma energy is 4.37 eV (5.3 along b, 5.0 along c and 2.1 along a). The plasmon is given for light polarised in the direction in which the crystal conducts best. That polarisation's ε₁ first rises through zero at 4.85 eV, but with an ε₂ of 3.8 that is too damped to count as a plasmon. With such a loss a zero counts only if its width is under a fifth of its energy, and this one's width is 1.05 eV. The lowest zero that is sharp, or has little loss, is the plasmon at 14.11 eV.", "Up to 8 eV, the mean ε₂ of the transitions between bands has a local peak of 5.6 at 7.3 eV. For light polarised in the direction in which the crystal conducts best, the ε₂ of the transitions between bands is already over 1 at 0.3 eV, the lowest energy that is looked at, so no onset is given. A clear window, in which it stays under 1 just above the plasmon, is looked for only where the plasmon lies under 5 eV.", "At 633 nm, by axis, ε is −18 + 17i along b, −14 + 14i along c and 2.3 + 10i along a. Depending on the polarisation, the reflectance runs from 38 to 76%, a contrast of 37 points by the unrounded values.", "The absorption of a small sphere of it in water has no strong, clear peak between 0.5 and 5 eV, but rises to 72 μm² per μm³ by 5 eV. The sphere's plasmon needs ε₁ near −3.5 and a small ε₂.", "From 1.76 eV to 3.53 eV, ε₁ is negative for one polarisation and positive for another, and that is the widest of several such stretches. But to count as hyperbolic it has to be larger in size than ε₂ in both, and no such range is 0.05 eV wide. Within that stretch it comes nearest at 2.28 eV, where ε is −9.9 + 11i along b and 5.1 + 10i along a."]}, "run_times": {"this_property": ["r²SCAN single point with independent-particle optics (8 atoms, 432 k-points, 216-point k-mesh for the optics, 120 bands, k·p interpolation between the k-points): 2.3 min on 4 vCPUs (AMD EPYC)."]}}